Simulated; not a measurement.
{"formula": "CdInSnBr5", "space_group": "C2/c", "property": "orbital make-up of the electronic states", "method": {"name": "r²SCAN+rVV10, with Löwdin's projections of the states", "program": "our DFT code", "known_error": "In our tests on 61 crystals, our DFT code and VASP agreed within 0.05 eV on a centre and 1 point on a share nine times in ten, but another choice of orbitals often changes a share by 10 to 60% of itself, and typically moves a centre by 0.1 eV, or by 0.3 for an early metal's d and 0.7 for a metal's p."}, "notes": ["Our DFT code projects the states on free atoms' orbitals, made orthogonal by Löwdin's method, and our own script averages over energy, so counts and shares are approximate.", "A shell's centre is the mean energy of the middle 80% of its filled states, over all its element's atoms, and its marks are the means around their 10% and 90% points. Its count includes its share of the bonds, so a formally empty shell has one too.", "In our tests against measurement (in arXiv:1505.05245 and arXiv:2007.11150), r²SCAN put the d states of Zn and Cd 1.6 to 3.2 eV too high.", "Energies are from the valence-band top, and states are counted down to −17 eV. A shell may have gaps between its marks, so its centre is a mean and needn't be a level. Weight in a distant band can pull a mark far out, and the centre too.", "The shares of the highest filled and the lowest empty state are means over any states that are degenerate with them. Those within 0.3 eV can differ, since a flatter band nearby can outweigh that state.", "The rest of the states lies in shells that aren't named, such as most elements' outer s, or in no orbital, as between the atoms. Most metals' empty p shells aren't projected on, so their neighbours' counts and shares take in part of that weight.", "These states are calculated without spin–orbit coupling, which would split Br 4p, In 5p and Sn 5p.", "The remaining notes are on the crystal's structure and ground state.", "The gap of a halide in r²SCAN+rVV10 is typically 25 to 35% too narrow, by our tests."], "values": {"filled_shells": {"Cd 4d": {"electrons_per_atom": 10.0, "centre_eV": -8.19, "lower_mark_eV": -8.3, "upper_mark_eV": -8.0}, "In 5s": {"electrons_per_atom": 2.0, "centre_eV": -2.38, "lower_mark_eV": -4.4, "upper_mark_eV": -0.4}, "In 5p": {"electrons_per_atom": 0.8, "centre_eV": null, "lower_mark_eV": null, "upper_mark_eV": -1.7}, "Sn 5s": {"electrons_per_atom": 2.0, "centre_eV": -4.96, "lower_mark_eV": -7.5, "upper_mark_eV": -0.2}, "Sn 5p": {"electrons_per_atom": 1.4, "centre_eV": null, "lower_mark_eV": null, "upper_mark_eV": -2.2}, "Br 4p": {"electrons_per_atom": 5.5, "centre_eV": -2.39, "lower_mark_eV": -4.2, "upper_mark_eV": -1.1}}, "shares_within_0.3_eV_of_the_valence_band_top_percent": {"Br 4p": 64, "Sn 5s": 24, "In 5s": 9, "In 5p": 1, "Sn 5p": 1, "the rest": 2}, "shares_within_0.3_eV_of_the_conduction_band_bottom_percent": {"Sn 5p": 32, "In 5p": 20, "Br 4p": 15, "the rest": 33}, "shares_of_the_highest_filled_state_percent": {"Br 4p": 65, "Sn 5s": 29, "In 5s": 2, "In 5p": 1, "the rest": 2}, "shares_of_the_lowest_empty_state_percent": {"In 5p": 33, "Sn 5p": 32, "Br 4p": 10, "the rest": 25}}, "structure": {"cell": {"a": 9.389, "b": 12.614, "c": 10.25, "beta": 112.35}, "sites": [["Cd", "4e", 0, 0.3239, 0.25], ["In", "4e", 0, 0.6505, 0.25], ["Sn", "4a", 0, 0, 0], ["Br", "4e", 0, 0.8954, 0.25], ["Br", "8f", 0.1385, 0.2096, 0.1217], ["Br", "8f", 0.1815, 0.4319, 0.468]], "relaxed_in": "r²SCAN+rVV10", "starting_structure": "a calculated one from the Alexandria database"}, "ground_state": {"method": "r²SCAN+rVV10", "program": "our DFT code", "energy_above_hull_meV_per_atom": 89, "magnetic_order": "none"}, "notes_on_the_results": {"notes": ["Part of In 5p lies far down, among the s bands, which pull its lower mark down to −14.8 eV, and can pull its centre too, which comes out at −4.60 eV, so neither is given as a value.", "Part of Sn 5p lies far down, among the s bands, which pull its lower mark down to −14.6 eV, and can pull its centre too, which comes out at −4.46 eV, so neither is given as a value."]}, "run_times": {"this_property": ["Our DFT code, r²SCAN+rVV10 single point with density of states (16 atoms, 48 k-points, 384-point k-mesh for the density of states): 57 s on 16 vCPUs (Intel Xeon)."]}}